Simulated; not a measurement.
{"film": "Mo", "face": "Mo(110)", "precursor": "Mo(CH2CHCHCH2)3", "co_reactants": ["H2O"], "about": "A calculated cycle of thermal atomic layer deposition (ALD), in growth on one face of the film itself, so it says nothing of nucleation on another material. Its values are calculated, and use a measurement only where they say so. The precursor and the process may never have been tried, and volatility wasn't calculated. * marks an adsorbed species, (g) a gas and (s) a solid. Formulas show which atoms are joined, and no multiple bonds.", "caveat": "In rev-vdW-DF2's tests of this slab with Cl, CO and an adatom, a finer k-mesh than the energies' moved an energy of adsorption by up to 0.03 eV (1.5%), a wider cell (where the site was the same) by 0.02 eV (0.8%), and more held layers by 0.02 eV (0.9%), where the percentages are of those energies' mean size.", "series": ["Thermal ALD on Mo(110) with H2O, in which the metal's precursor changes", "Thermal ALD on Mo(110) from Mo(CH2CHCHCH2)3, in which the co-reactant changes", "Thermal ALD from Mo(CH2CHCHCH2)3 and H2O, in which the film or its face changes"], "conditions": "Mo(CH2CHCHCH2)3 at 10 Pa for 2 s, then H2O at 100 Pa for 10 s, each followed by 5 s in vacuum.", "method": {"slab": "The slab was cut from the crystal at rev-vdW-DF2's lattice (a = 3.149 Å), and is 6.7 Å thick, with its lowest 50% of atoms held.", "dft": "Plane-wave PAW DFT in our DFT code. Each adsorbed fragment and each step was calculated alone on a slab about 11 to 14 Å wide. Learned potentials proposed poses and paths, and rev-vdW-DF2 gave the structures and the adsorbates' harmonic vibrations. r²SCAN+rVV10, optB88-vdW and RPBE are single points on those. optB88-vdW is close kin to rev-vdW-DF2, so their agreement shows little. RPBE has no dispersion, and can leave a molecule unbound on those structures, which acts as a false barrier to its landing, so its kinetics means little for bulky precursors.", "network": "The steps were listed by rule: the loss of each ligand, the scissions of small fragments, chosen transfers of H and of ligands, and the ways to volatile products. A step outside that list may be faster. A metal complex or silane that any of our cycles doses is taken only in the pose in which it lands, even where a step makes it on the face. Some have a form that is lower by 0.2 to about 2 eV, so such a step can be far too slow. A larger ligand breaks down only by the one or two routes that a rough search with the learned potential PET-MAD found easiest, and takes H in one order. That choice matters: for one Ru precursor, adding other cycles' carbon fragments cut the growth 7 to 600 times, and the precursor's own deposition thousands of times.", "rates": "Harmonic transition-state theory, on the adsorbates' own modes less a saddle's lowest, with those under 50 cm⁻¹ raised to that, and ideal gases with their full entropy. There's no tunnelling, and equivalent paths count once. Diffusion and a molecule's landing in its adsorbed state are assumed to have no barrier. An atom joins or leaves a solid, with no barrier, as a bare adatom. On a flat face a lone one usually lies well above the solid, so the last ligand may leave more easily at a real step or island. A metal atom can also do so with one of the face's O, as at a kink, and in a further run with one halogen. Either can give etching, which may or may not be real. Where DFT's layers of a compound film's own elements, or of Al or Zn, gather into islands, atoms also pass straight between those and the solids, which can speed etching as well as growth, though a step's values are a lone adatom's. Other atoms first have to leave theirs.", "simulation": "Our own mean-field rate equations, with 15 sites a nm² and nothing fitted to measurements, ran from the clean face for up to 100 cycles. Residues can go on building up for thousands, so even a growth that isn't marked as still changing may later fall, or stop. By-products never return, one with a metal, Si or B but no C or H leaves no faster than its vapour pressure in that functional allows (where it isn't also a reactant, and the calculated solids and 100 Pa of O2 can make it up; RPBE's is often many powers of ten above the others', and can give false etching), and the face keeps its structure. In a cycle, residues stay on top and block the face, and a solid that their chemical potentials favour is only noted. The precursor was also run by itself, on the steps that all its cycles on this face share, and once more with its metal's carbides, nitrides, oxides and phosphides free to grow and one atomic layer of the film within reach. Any carbon of its own can also become graphite, with no barrier, in a third such run, and in no other. In those three its own O, and its N except on a nitride, are crowded as its other fragments are. No other solid has a surface of its own, so the model can miss the growth of an oxide that ends a real window. The cycles ended sooner only where they repeated exactly, or were very slow to integrate. Any others are marked as still changing if their deposit varied by over 5% plus 0.005 atoms a nm² in the last 30, unless they swing. A swing's mean can depend on the time steps. Bare foreign adatoms that are under 1e-20 a site name no solid, unless the face also holds islands of them, or bare carbon chains.", "crowding": "A fragment's binding weakens as in DFT's layers of it, or of one with the same two or more atoms other than H, and steeply beyond the densest, which a small cell can make too sharp for a large ligand. Any other, and NH3, is raised by the layer's spreading pressure times its van der Waals footprint, and if it's volatile by at most its binding. Any attraction in DFT's layers is left out, unless single atoms gather into islands. A gas with a calculated vapour pressure counts as volatile above 1e-4 Pa, a sharp switch that can itself start or stop the growth. Only this cycle's own layers lend their curves, so another cycle on this face may crowd the same fragment differently. A molecule that may lie on top of the layer takes almost no room, so one that evaporates slowly can pile up past a layer. A metal complex's saddle is raised as its reactants are, and any other by the mean of its two sides. There are no hydrogen bonds between unlike species, so NH3 and H2O are hindered too much. In 5678 of our rev-vdW-DF2 calculations of a fragment or a saddle in a layer of another, made after this rule was chosen, the mean rise was 0.52 eV, and 0.80 eV by this rule, whose mean error was 0.50 eV (77% of the rises' mean size). 40% of those layers were of O, CO, Cl or F, and 75% on pure metals. A full layer can jam, since a step's products need their whole size in it, which can give a false lack of growth. Growth can be very sensitive to those sizes: making one residue 7% smaller cut one cycle's a hundredfold, and giving fragments that differ only in H their own sizes, in place of one, moved some onsets by over 200 K, in several functionals alike. The model also assumes that H crowds only H, that bare metal atoms crowd only each other, that a co-reactant's own O, N, halogen, Si, B, Al or Zn species crowd only each other (but for O beside a halide or oxide precursor), and that all the rest crowd each other. In DFT's layers those groups do crowd each other. The assumption stands in for a real layer's defects and for reactions on top of it, so the groups' amounts can add up to more than a real face holds. One further run has a single group. Where a layer was calculated in two cells, and its lone fragment binds more strongly in the wider one than in the narrower, that gain is left out, as is any smaller repulsion."}, "checks_against_measurements": ["This model missed our pass mark against published processes (70% of each outcome right, and temperatures within 50 K, better than guessing their median and 75% in order). So did an earlier version, whose cases guided its changes. It ran at its own doses, on flat faces, and is fitted to no case, but wasn't built blind to any. Growth counted, self-limited or not, at any temperature that the paper tried, unless one foreign solid stayed favoured. The figures are rev-vdW-DF2's. Its new cases are too few for a pass. Of 6 processes that grew the metal, it grew it in 3, but all of those are just old cases with one more dose. In 6 that grew an oxide or a nitride, it grew no metal, but nothing else either. For 7 precursors, its temperatures of decomposition were a mean 219 K from the published ones (42% of the absolute temperature; +162 K with its sign), or 120 K (23%; +40 K) if their carbon can become graphite, against 85 K for guessing their median. Many of the published ones are only upper bounds, and one is disputed. On the old cases, which are no test of the changes, it grew the metal in 19 of the 24 that did (RPBE in 4, and rev-vdW-DF2 in 2 if every adsorbate crowds every other), and wrongly in 3 of the 11 that didn't. It was off by 78 K (16%; +58 K) in 18 lowest reported temperatures of growth, against 47 K for guessing, and by 267 K (50%; +255 K) in 8 of decomposition, or 126 K (24%; +37 K) with graphite, against 86 K. Temperatures outside 50 to 650 °C count as those ends, and without graphite 9 of the 15 precursors didn't decompose below 650 °C. Most of the processes that grew the metal burn the ligands of Ru, Rh or Ir, and none confirms the model's growth from a chloride, or of a silicide or an aluminide.", "Against the tabulated enthalpies of 26 whole reactions of 12 precursors (halides, carbonyls and RuO₄), for each molecule of precursor, the mean absolute error was 1.57 eV (47% of the mean size) in rev-vdW-DF2, 1.59 (47%) in r²SCAN+rVV10, 1.94 (57%) in optB88-vdW and 1.76 (52%) in RPBE. Every one was too far uphill in every method, so the methods' spread doesn't show this error. VASP repeated three of them in all but RPBE, and was a further 0.05 to 0.36 eV uphill (2% to 13% of the error). In rev-vdW-DF2, 93 differences between them of over 0.3 eV (5.1 on average) were 15% off, and 95% had the right sign. So rev-vdW-DF2 missed our pass mark (0.5 eV and 15%). For 3 that burn two precursors' ligands, the mean absolute error was 5.53 eV (8.9% of the mean size) in rev-vdW-DF2, 4.46 (7.1%) in r²SCAN+rVV10, 5.67 (9.1%) in optB88-vdW and 4.88 (7.8%) in RPBE. So rev-vdW-DF2 missed our pass mark (the same).", "Against 15 barriers of small molecules on Ru, Rh, Ir and NiAl, derived from measurements (three are those of functionals that match molecular beams, one of them RPBE), the mean absolute error was 0.41 eV (46% of the mean size) in rev-vdW-DF2, 0.50 (55%) in r²SCAN+rVV10, 0.35 (39%) in optB88-vdW and 0.16 (18%) in RPBE. On average rev-vdW-DF2 put the 7 from the gas 0.56 eV (77%) too low, the 5 splittings on the surface 0.29 eV (31%) too low and the 3 recombinations 0.28 eV (22%) too high. In rev-vdW-DF2, 29 differences between them of over 0.2 eV (0.87 on average) were 58% off, and 86% had the right sign. So rev-vdW-DF2 missed our pass mark (0.2 eV and 25%, with differences under 50% off and 85% right in sign). RPBE met it. Trends between faces are barely tested. No measured case had a halogen, a precursor or a large ligand, or was on Mo or a silicide.", "Against 9 binding energies of H, O and small molecules on Ru, Rh and Ir, derived from measurements, the mean absolute error was 0.33 eV (29% of the mean size) in rev-vdW-DF2, 0.49 (43%) in r²SCAN+rVV10, 0.33 (29%) in optB88-vdW and 0.29 (25%) in RPBE. In rev-vdW-DF2, all of them were too strong. RPBE's error is mostly that of NH₃ and two alkanes, which it binds too weakly or not at all. In rev-vdW-DF2, 7 differences between them of over 0.2 eV (0.61 on average) were 25% off, and 100% had the right sign. So rev-vdW-DF2 missed our pass mark (0.2 eV and 25%, with differences under 50% off and 85% right in sign). Trends between faces are barely tested. No measured case had a halogen, a precursor or a large ligand, or was on Mo or a compound."], "this_network": {"fragments": 47, "steps": {"with a saddle": 69, "with an estimated top": 2}, "layers": 11}, "how_steps_are_given": "Each functional's list is the reaction energy and the barrier (electronic, in eV), and log10 of the rate constant per second at 200, 300 and 400 °C. All are for the bare face, and count from reactants that lie apart, so crowding changes them. A rate is the constant times each reactant's coverage, and a landing's is for one site at its dose's pressure. The bonds and the prefactor are rev-vdW-DF2's, and the prefactor goes with the electronic barrier at 300 °C. The lists of fastest steps rank only scissions, chosen transfers and desorption, and not additions or most other reverse steps, which may be faster.", "cycle": {"simulation": "rev-vdW-DF2's at 400 °C", "outcome": "self-limited growth, with solid Mo2C favoured", "its last cycle's balance for each Mo atom, to two figures, without traces but with side reactions, which an endless supply of gas can make huge": "Mo(CH2CHCHCH2)3(g) + 14 H2O(g) → Mo(s) + 0.054 CH2CHCHCH2(g) + 1.7 CO2(g) + 10 CO(g) + 22 H2(g)", "route": "One closed route along that cycle's net flows, for one unit of Mo. Others run beside it, so its net reaction needn't be the balance.", "net": {"reaction": "Mo(CH2CHCHCH2)3(g) + 12 H2O(g) → Mo(s) + 12 CO(g) + 21 H2(g)", "electronic energy, and free energy at 200, 300 and 400 °C with each gas at 1 bar, in eV": {"rev-vdW-DF2": [19.1, 2.04, -0.6, -3.28], "r²SCAN+rVV10": [21.37, 4.31, 1.67, -1.0], "optB88-vdW": [17.8, 0.74, -1.9, -4.58], "RPBE": [16.74, -0.33, -2.96, -5.64]}, "agreement": "The functionals disagree on the sign at 300 °C, where they differ by up to 4.63 eV, or 260% of its mean size.", "by_other_methods": {"about": "Enthalpy at 298 K, partly from measurement. The gases and the solid's free atoms are in each method, in Gaussians, with rev-vdW-DF2's vibrations. The atoms condense by their elements' measured enthalpies of sublimation (CRC Handbook, 2000), and a compound forms from its elements in rev-vdW-DF2. It has no spin–orbit coupling, whose lowering of a heavy atom would put deposition further downhill. No rate or simulation uses it. Against the tabulated enthalpies of 12 reductions of gaseous halides and oxides by H₂, the mean absolute error was 0.46 eV (20% of the mean size) in ωB97M-V, 0.55 (23%) in ωB97M(2) and 0.35 (15%) in CCSD(T). So ωB97M-V missed our pass mark (0.5 eV and 15%). On the 26 reactions by which the slabs' methods were checked, the mean absolute error was 0.72 eV (21% of the mean size) in ωB97M-V, 0.85 (25%) in ωB97M(2) and 0.32 (9.4%) in CCSD(T). On the 3 that burn ligands, the mean absolute error was 1.68 eV (2.7% of the mean size) in ωB97M-V, 1.68 (2.7%) in ωB97M(2) and 0.32 (2.1%) in CCSD(T) (on the 1 that gave a value). No scored case had Rh or Ir.", "enthalpy_at_25_°C_eV": {"CCSD(T)": 12.57, "ωB97M-V": 12.59, "ωB97M(2)": 12.96}}}, "doses": [{"dose": "Mo(CH2CHCHCH2)3", "sum": "Mo(CH2CHCHCH2)3(g) → Mo(s) + 9 H2(g) + 6 C2*", "steps": [{"step": "Mo(CH2CHCHCH2)3(g) → Mo(CH2CHCHCH2)3*", "rev-vdW-DF2": [-6.94, 0.0, 3.7, 3.7, 3.6], "r²SCAN+rVV10": [-7.72, 0.0, 3.7, 3.7, 3.6], "optB88-vdW": [-6.38, 0.0, 3.7, 3.7, 3.6], "RPBE": [-3.65, 0.0, 3.7, 3.7, 3.6]}, {"step": "Mo(CH2CHCHCH2)3* → Mo(CH2CHCHCH2)2(CH2CHCCH2)* + H*", "rev-vdW-DF2": [-0.38, 0.52, 9.1, 9.9, 10.4], "r²SCAN+rVV10": [-0.42, 0.56, 8.7, 9.5, 10.1], "optB88-vdW": [-0.37, 0.55, 8.8, 9.6, 10.2], "RPBE": [-0.36, 0.55, 8.7, 9.6, 10.2], "bonds_at_the_saddle": "C–H 1.65 Å", "log10_prefactor": 14.4}, {"step": "Mo(CH2CHCHCH2)2(CH2CHCCH2)* → Mo(CH2CHCHCH2)2* + CH2CHCCH2*", "rev-vdW-DF2": [-0.36, 0.3, 10.4, 10.9, 11.2], "r²SCAN+rVV10": [-0.39, 0.3, 10.4, 10.9, 11.2], "optB88-vdW": [-0.43, 0.33, 10.1, 10.6, 11.0], "RPBE": [-0.52, 0.31, 10.3, 10.8, 11.1], "bonds_at_the_saddle": "Mo–C 3.28 Å", "log10_prefactor": 13.5}, {"step": "Mo(CH2CHCHCH2)2* → Mo(CH2CHCHCH2)(CH2CHCCH2)* + H*", "rev-vdW-DF2": [-0.32, 0.59, 8.1, 9.0, 9.6], "r²SCAN+rVV10": [-0.41, 0.62, 7.7, 8.7, 9.4], "optB88-vdW": [-0.28, 0.63, 7.7, 8.6, 9.3], "RPBE": [-0.23, 0.64, 7.5, 8.5, 9.2], "bonds_at_the_saddle": "C–H 1.67 Å", "log10_prefactor": 14.1}, {"step": "Mo(CH2CHCHCH2)(CH2CHCCH2)* → Mo(CH2CHCHCH2)* + CH2CHCCH2*", "rev-vdW-DF2": [-0.36, 0.72, 5.9, 7.2, 8.2], "r²SCAN+rVV10": [-0.39, 0.86, 4.4, 6.0, 7.2], "optB88-vdW": [-0.34, 0.63, 6.8, 8.0, 8.9], "RPBE": [-0.48, 0.67, 6.5, 7.7, 8.6], "bonds_at_the_saddle": "Mo–C 2.54 Å", "log10_prefactor": 13.6}, {"step": "Mo(CH2CHCHCH2)* → Mo* + CH2CHCHCH2*", "rev-vdW-DF2": [0.05, 0.66, 5.9, 7.2, 8.2], "r²SCAN+rVV10": [0.04, 0.72, 5.4, 6.8, 7.8], "optB88-vdW": [0.04, 0.56, 7.0, 8.1, 8.9], "RPBE": [0.0, 0.56, 7.0, 8.2, 9.0], "bonds_at_the_saddle": "Mo–C 2.94 Å", "log10_prefactor": 13.1}, {"step": "CH2CHCHCH2* → CH2CHCCH2* + H*", "rev-vdW-DF2": [-0.56, 0.35, 10.6, 11.1, 11.4], "r²SCAN+rVV10": [-0.62, 0.37, 10.4, 10.9, 11.3], "optB88-vdW": [-0.55, 0.38, 10.3, 10.8, 11.2], "RPBE": [-0.54, 0.38, 10.3, 10.8, 11.2], "bonds_at_the_saddle": "C–H 1.64 Å", "log10_prefactor": 14.2}, {"step": "CH2CHCCH2* → CH2CHCCH* + H*", "times": "3", "rev-vdW-DF2": [-0.73, 0.28, 11.3, 11.6, 11.9], "r²SCAN+rVV10": [-0.81, 0.28, 11.3, 11.6, 11.9], "optB88-vdW": [-0.67, 0.34, 10.6, 11.1, 11.5], "RPBE": [-0.69, 0.31, 11.0, 11.4, 11.7], "bonds_at_the_saddle": "C–H 1.49 Å", "log10_prefactor": 14.1}, {"step": "CH2CHCCH* → CHCHCCH* + H*", "times": "3", "rev-vdW-DF2": [-0.33, 0.51, 9.1, 9.9, 10.4], "r²SCAN+rVV10": [-0.38, 0.54, 8.8, 9.6, 10.2], "optB88-vdW": [-0.33, 0.54, 8.7, 9.5, 10.1], "RPBE": [-0.28, 0.55, 8.7, 9.5, 10.1], "bonds_at_the_saddle": "C–H 1.61 Å", "log10_prefactor": 14.3}, {"step": "CHCHCCH* → C2H2* + CHC*", "times": "3", "rev-vdW-DF2": [-0.95, 0.41, 8.9, 9.6, 10.1], "r²SCAN+rVV10": [-1.09, 0.4, 9.0, 9.7, 10.2], "optB88-vdW": [-0.95, 0.46, 8.4, 9.2, 9.8], "RPBE": [-0.97, 0.46, 8.4, 9.2, 9.8], "bonds_at_the_saddle": "C–C 1.85 Å", "log10_prefactor": 13.2}, {"step": "C2H2* → CHC* + H*", "times": "3", "rev-vdW-DF2": [-0.03, 1.07, 3.5, 5.3, 6.5], "r²SCAN+rVV10": [-0.08, 1.12, 3.0, 4.8, 6.1], "optB88-vdW": [-0.01, 1.1, 3.2, 5.0, 6.3], "RPBE": [0.01, 1.12, 3.0, 4.9, 6.2], "bonds_at_the_saddle": "C–H 1.69 Å", "log10_prefactor": 14.7}, {"step": "CHC* → C2* + H*", "times": "6", "rev-vdW-DF2": [-0.15, 1.0, 3.8, 5.5, 6.6], "r²SCAN+rVV10": [-0.21, 1.02, 3.6, 5.3, 6.5], "optB88-vdW": [-0.14, 1.05, 3.3, 5.1, 6.3], "RPBE": [-0.1, 1.05, 3.3, 5.0, 6.3], "bonds_at_the_saddle": "C–H 1.39 Å", "log10_prefactor": 14.3}, {"step": "2 H* → H2*, with no saddle by assumption", "times": "9", "note": "Many starts of H2* fell apart as they relaxed on the learned potential PET-MAD, so the simulation lets it split and rejoin with no saddle, beside any path that has one. DFT didn't test that.", "reaction_energy_eV": {"rev-vdW-DF2": 1.01, "r²SCAN+rVV10": 1.13, "optB88-vdW": 0.99, "RPBE": 0.95}}, {"step": "H2* → H2(g)", "times": "9", "rev-vdW-DF2": [0.4, 0.4, 10.5, 11.1, 11.6], "r²SCAN+rVV10": [0.49, 0.49, 9.5, 10.3, 10.9], "optB88-vdW": [0.35, 0.35, 11.0, 11.6, 11.9], "RPBE": [0.21, 0.21, 12.6, 12.8, 13.0], "log10_prefactor": 14.7}, {"step": "Mo* → Mo(s)", "reaction_energy_eV": {"rev-vdW-DF2": -1.12, "r²SCAN+rVV10": -1.18, "optB88-vdW": -1.03, "RPBE": -0.99}}]}, {"dose": "H2O", "sum": "12 H2O(g) + 6 C2* → 12 CO(g) + 12 H2(g)", "steps": [{"step": "H2O(g) → H2O*", "times": "12", "rev-vdW-DF2": [-0.68, 0.0, 5.3, 5.2, 5.2], "r²SCAN+rVV10": [-0.79, 0.0, 5.3, 5.2, 5.2], "optB88-vdW": [-0.69, 0.0, 5.3, 5.2, 5.2], "RPBE": [-0.29, 0.0, 5.3, 5.2, 5.2]}, {"step": "H2O* → OH* + H*", "times": "12", "rev-vdW-DF2": [-1.43, 0.37, 9.9, 10.3, 10.5], "r²SCAN+rVV10": [-1.58, 0.37, 9.9, 10.3, 10.5], "optB88-vdW": [-1.45, 0.4, 9.5, 10.0, 10.3], "RPBE": [-1.17, 0.54, 8.1, 8.8, 9.3], "bonds_at_the_saddle": "O–H 1.19 Å", "log10_prefactor": 13.5}, {"step": "OH* → H* + O*", "times": "12", "rev-vdW-DF2": [-1.12, 0.65, 8.0, 8.9, 9.6], "r²SCAN+rVV10": [-1.17, 0.69, 7.6, 8.6, 9.3], "optB88-vdW": [-1.12, 0.7, 7.4, 8.5, 9.2], "RPBE": [-1.11, 0.64, 8.1, 9.0, 9.7], "bonds_at_the_saddle": "O–H 1.16 Å", "log10_prefactor": 14.6}, {"step": "C2* + O* → CCO*", "times": "6", "rev-vdW-DF2": [2.17, 2.7, -15.2, -10.2, -6.7], "r²SCAN+rVV10": [2.36, 2.87, -17.0, -11.7, -8.0], "optB88-vdW": [2.22, 2.74, -15.7, -10.6, -7.0], "RPBE": [1.98, 2.7, -15.2, -10.2, -6.7], "bonds_at_the_saddle": "C–O 1.58 Å", "log10_prefactor": 13.5}, {"step": "CCO* → CO* + C*", "times": "6", "rev-vdW-DF2": [-0.3, 0.84, 4.9, 6.4, 7.5], "r²SCAN+rVV10": [-0.37, 0.89, 4.4, 6.1, 7.2], "optB88-vdW": [-0.3, 0.79, 5.4, 6.9, 7.9], "RPBE": [-0.23, 0.64, 7.0, 8.2, 9.1], "bonds_at_the_saddle": "C–C 1.78 Å", "log10_prefactor": 13.9}, {"step": "C* + O* → CO*", "times": "6", "rev-vdW-DF2": [1.73, 2.56, -13.8, -9.0, -5.7], "r²SCAN+rVV10": [1.88, 2.79, -16.1, -11.0, -7.4], "optB88-vdW": [1.71, 2.54, -13.5, -8.8, -5.5], "RPBE": [1.4, 2.42, -12.3, -7.8, -4.7], "bonds_at_the_saddle": "C–O 1.88 Å", "log10_prefactor": 13.5}, {"step": "CO* → CO(g)", "times": "12", "rev-vdW-DF2": [1.97, 1.97, -4.7, -1.1, 1.4], "r²SCAN+rVV10": [2.17, 2.17, -6.7, -2.8, -0.1], "optB88-vdW": [1.91, 1.91, -4.0, -0.5, 1.8], "RPBE": [1.45, 1.45, 0.9, 3.5, 5.3], "log10_prefactor": 16.2}, {"step": "2 H* → H2*, with no saddle by assumption", "times": "12", "values": "as above"}, {"step": "H2* → H2(g)", "times": "12", "values": "as above"}]}]}, "competing_reactions": {"fastest_steps_of_each_reactant_and_ligand": {"Mo(CH2CHCHCH2)3*": [{"step": "Mo(CH2CHCHCH2)3* → Mo(CH2CHCHCH2)2(CH2CHCCH2)* + H*", "values": "as above"}, {"step": "Mo(CH2CHCHCH2)3* → Mo(CH2CHCHCH2)2* + CH2CHCHCH2*", "rev-vdW-DF2": [-0.17, 0.88, 4.5, 6.1, 7.3], "r²SCAN+rVV10": [-0.2, 0.94, 3.8, 5.6, 6.8], "optB88-vdW": [-0.26, 0.84, 4.9, 6.5, 7.6], "RPBE": [-0.35, 0.78, 5.6, 7.0, 8.0], "bonds_at_the_saddle": "Mo–C 3.18 Å", "log10_prefactor": 13.9}, {"step": "Mo(CH2CHCHCH2)3* → Mo(CH2CHCHCH2)3(g)", "rev-vdW-DF2": [6.94, 6.94, -58.4, -44.8, -35.3], "r²SCAN+rVV10": [7.72, 7.72, -66.8, -51.7, -41.1], "optB88-vdW": [6.38, 6.38, -52.4, -39.8, -31.0], "RPBE": [3.65, 3.65, -23.3, -15.8, -10.6], "log10_prefactor": 16.2}], "H2O*": [{"step": "H2O* + O* → 2 OH*", "rev-vdW-DF2": [-0.32, 0.23, 10.3, 10.5, 10.6], "r²SCAN+rVV10": [-0.41, 0.2, 10.6, 10.8, 10.9], "optB88-vdW": [-0.34, 0.25, 10.1, 10.3, 10.5], "RPBE": [-0.06, 0.45, 7.9, 8.5, 9.0], "bonds_at_the_saddle": "O–H 1.19 Å, H–O 1.23 Å", "log10_prefactor": 12.5}, {"step": "H2O* → OH* + H*", "values": "as above"}, {"step": "H2O* → H2O(g)", "rev-vdW-DF2": [0.68, 0.68, 8.4, 9.4, 10.2], "r²SCAN+rVV10": [0.79, 0.79, 7.2, 8.5, 9.3], "optB88-vdW": [0.69, 0.69, 8.3, 9.4, 10.1], "RPBE": [0.29, 0.29, 12.5, 12.9, 13.1], "log10_prefactor": 15.4}], "CH2CHCHCH2*": [{"step": "CH2CHCHCH2* → CH2CHCCH2* + H*", "values": "as above"}, {"step": "CH2CHCHCH2* → CH2CHCHCH2(g)", "rev-vdW-DF2": [2.9, 2.9, -13.1, -7.6, -3.7], "r²SCAN+rVV10": [3.27, 3.27, -17.0, -10.8, -6.5], "optB88-vdW": [2.67, 2.67, -10.7, -5.6, -2.0], "RPBE": [1.49, 1.49, 1.9, 4.8, 6.8], "log10_prefactor": 17.9}]}, "the_precursor_alone": {"about": "One dose and purge of the precursor on the clean face at 400 °C, in rev-vdW-DF2's simulation.", "gases_given_off_less_taken_up_per_nm2": {"H2(g)": 11, "Mo(CH2CHCHCH2)3(g)": -1.2, "CH2CHCHCH2(g)": 0.034}, "left_on_each_nm2": {"C2*": 6.7, "C*": 0.86}, "one_of_its_routes": "Mo(CH2CHCHCH2)3(g) → Mo(s) + 9 H2(g) + 6 C2*", "steps": [{"step": "Mo(CH2CHCHCH2)3(g) → Mo(CH2CHCHCH2)3*", "values": "as above"}, {"step": "Mo(CH2CHCHCH2)3* → Mo(CH2CHCHCH2)2(CH2CHCCH2)* + H*", "values": "as above"}, {"step": "Mo(CH2CHCHCH2)2(CH2CHCCH2)* → Mo(CH2CHCHCH2)2* + CH2CHCCH2*", "values": "as above"}, {"step": "Mo(CH2CHCHCH2)2* → Mo(CH2CHCHCH2)(CH2CHCCH2)* + H*", "values": "as above"}, {"step": "Mo(CH2CHCHCH2)(CH2CHCCH2)* → Mo(CH2CHCHCH2)* + CH2CHCCH2*", "values": "as above"}, {"step": "Mo(CH2CHCHCH2)* → Mo* + CH2CHCHCH2*", "values": "as above"}, {"step": "CH2CHCHCH2* → CH2CHCCH2* + H*", "values": "as above"}, {"step": "CH2CHCCH2* → CH2CHCCH* + H*", "times": "3", "values": "as above"}, {"step": "CH2CHCCH* → CHCHCCH* + H*", "times": "3", "values": "as above"}, {"step": "CHCHCCH* → C2H2* + CHC*", "times": "3", "values": "as above"}, {"step": "C2H2* → CHC* + H*", "times": "3", "values": "as above"}, {"step": "CHC* → C2* + H*", "times": "6", "values": "as above"}, {"step": "2 H* → H2*, with no saddle by assumption", "times": "9", "values": "as above"}, {"step": "H2* → H2(g)", "times": "9", "values": "as above"}, {"step": "Mo* → Mo(s)", "values": "as above"}]}, "by_thermodynamics": {"about": "Each reactant's most favourable overall reaction by itself or with the film, whatever its rate, among the calculated solids and this network's gases, by rev-vdW-DF2's free energy at 300 °C.", "Mo(CH2CHCHCH2)3": {"reaction": "23 Mo(s) + Mo(CH2CHCHCH2)3(g) → 12 Mo2C(s) + 9 H2(g)", "electronic energy, and free energy at 200, 300 and 400 °C with each gas at 1 bar, in eV": {"rev-vdW-DF2": [-8.27, -14.92, -15.85, -16.83], "r²SCAN+rVV10": [-6.87, -13.52, -14.46, -15.43], "optB88-vdW": [-7.61, -14.26, -15.19, -16.16], "RPBE": [-5.24, -11.89, -12.82, -13.8]}, "agreement": "The functionals agree on the sign at 300 °C, where they differ by up to 3.03 eV, or 21% of its mean size."}, "H2O": {"reaction": "1/2 Mo(s) + H2O(g) → 1/2 MoO2(s) + H2(g)", "electronic energy, and free energy at 200, 300 and 400 °C with each gas at 1 bar, in eV": {"rev-vdW-DF2": [-0.71, -0.67, -0.63, -0.59], "r²SCAN+rVV10": [-0.76, -0.72, -0.67, -0.63], "optB88-vdW": [-0.9, -0.86, -0.81, -0.77], "RPBE": [-0.23, -0.19, -0.15, -0.11]}, "agreement": "The functionals agree on the sign at 300 °C, where they differ by up to 0.66 eV, or 117% of its mean size."}}, "decomposition_in_the_gas": {"method": "Single points in Gaussian bases in our DFT code, on PBE0-D3(BJ) structures, for the single steps that a search with the learned potential OrbMol-v2 found likeliest. Saddles have transition-state theory's rates, and bonds that break without one a ceiling, from rejoining at every collision. The rates are for 10 Pa of the vapour in 100 Pa of N2, and are forward ones alone, so less is lost where the products rejoin. Surfaces, chains and routes of several steps aren't counted, and can be far faster. Against 5 measured rates of silanes' and aluminium alkyls' eliminations at high pressure, the rates were off by a mean factor of 18.1 in ωB97M-V, 19.8 in PBE0-D3(BJ) and 86.0 in r²SCAN-D4. As free-energy barriers, in ωB97M-V, 8 differences between them of over 0.2 eV (0.68 on average) were 29% off, and 100% had the right sign. So ωB97M-V missed our pass mark (tenfold, with differences under 50% off and 85% right in sign). No transition metal's rate was checked, nor the slowing at low pressure. These rates aren't in the simulation.", "Mo(CH2CHCHCH2)3": {"fastest_at_400_°C": "Mo(CH2CHCHCH2)3 → Mo(CH2CHCHCH2)2 + CH2CHCHCH2", "doubts": ["Some of these results are doubtful; see the notes after them."], "log10 of a ceiling on the calculated channels' forward rate per second at 200, 300 and 400 °C": {"ωB97M-V": [4.3, 6.0, 6.5], "PBE0-D3(BJ)": [4.0, 5.9, 6.5], "r²SCAN-D4": [4.0, 5.9, 6.5], "ωB97M(2)": [-1.0, 2.9, 5.4], "CCSD(T)": [1.0, 4.5, 6.1]}, "notes_on_the_results": {"doubts": ["The fastest channel, Mo(CH2CHCHCH2)3 → Mo(CH2CHCHCH2)2 + CH2CHCHCH2, needs a change of spin, so its real rate may be lower by many powers of ten.", "ωB97M-V's energy of Mo(CH2CHCHCH2)3 → Mo(CH2CHCHCH2)2 + CH2CHCHCH2 is 32 kJ/mol below CCSD(T)'s 198 (both electronic), so the main value is unsure.", "The energy of Mo(CH2CHCHCH2)3 → Mo(CH2CHCHCH2)2 + CH2CHCHCH2 by ωB97M(2) lies 47 kJ/mol outside the other functionals' 165 to 169 (all electronic). Either side may be wrong."]}}, "H2O": {"fastest_at_400_°C": "H2O → OH + H", "log10 of a ceiling on the calculated channels' forward rate per second at 200, 300 and 400 °C": {"ωB97M-V": [-45.4, -36.0, -29.4], "PBE0-D3(BJ)": [-44.1, -35.0, -28.5], "r²SCAN-D4": [-44.1, -34.9, -28.5], "ωB97M(2)": [-45.7, -36.3, -29.6], "CCSD(T)": [-45.7, -36.3, -29.6]}}}}, "simulated_growth": {"about": "Simulated every 25 °C. Growth is the metal's atoms a nm² in the last cycle, and counts from 0.15. It's unlimited, as in chemical vapour deposition, if it's over 30 or if a dose of the precursor by itself still deposits over a quarter as much after 200 to 1,900 s of it, on the shared steps, which lack any traps or routes that this cycle's add. That deposit may then still be changing, by tenfold or more. What one reactant deposits otherwise is named at about that share, and etching is a net loss of the metal. Such rates assume an endless supply of gas. Self-limited growth needn't be saturated, since the cycle may clear the residues that stop a reactant by itself. A window is where growth is self-limited, the metal's share of the deposit is within 9 at.% of the film's, the precursor doesn't go on depositing with its residues, and no foreign solid is named. One is named only if it's favoured at the end of every dose (in unlimited growth, of the precursor's), among the elements and the incomplete set of compounds, nearly all binary, that were calculated. The face also has to hold over one atom a nm² of each of its foreign elements, even if only in whole ligands, so a solid may be favoured within a window too. Of several, the one that gains most for each of its atoms is named, though another may be more stable. Wherever growth passed those tests as self-limited, up to five cycles were also run with the precursor's dose 100 times as long, and likewise with that of any co-reactant with Al or Zn. The precursor's part of a deposit is its metal, and that co-reactant's is all the rest. Unless that part was then under 4.5 atoms a nm², or under 7.5 times the usual growth, whole runs followed with the dose 10 and 100 times as long, and one that swings gives its mean. A rise from one length to the next is steep if each usual dose's length adds over 0.15 atoms a nm², and over a quarter of the usual growth. Growth doesn't count as self-limited where that part passes 45 atoms a nm² (80 for the precursor on a metal, with a co-reactant of Si or B, or with one of Al or Zn where the precursor alone deposits under 0.15) with or after a steep rise, even if it then levels off. Where the hundredfold dose gave under 45, but over 13.5 and over 22.5 times the usual growth, a dose 1,000 times as long was run too, which counts only if its own rise is steep. All those runs start from the clean face, which a longer dose can poison sooner, so a rise can be missed. The amounts are given up to 400 °C, and not for the further runs. All four functionals put every checked deposition from a halide, a carbonyl or RuO4 too far uphill, by about half of its enthalpy's mean size, so a lack of growth, or etching, may be false even where they agree.", "doubt": "As the precursor lands, a ligand already lets go of much of its hold on the metal, so its binding includes that, and its first barriers aren't those of the whole molecule. Whether a search finds such a form is partly chance, and can make similar precursors' binding differ by over 2 eV. The precursor's carbon has no sink in the model's main runs, so any that stays shuts the face, and limits the growth by assumption. A lack of deposition by the precursor alone, or a window's upper end, is therefore no sign that it's stable. In the other limit, if its carbon can also become graphite with no barrier, which may be too easy, the precursor alone first goes on depositing at 125 °C in rev-vdW-DF2. Only bare C atoms and chains become graphite, so any other fragments can jam the face, and delay that by over 100 K. Near or below the simulated amounts of O*, DFT's layers rebuild the face or react, so their saturation is unsure, and a real face may go on reacting.", "rev-vdW-DF2": {"outcomes": {"50 to 175 °C": "no growth of Mo, with solid MoO2 favoured", "200 to 300 °C": "no growth of Mo, with solid C favoured", "325 to 350 °C": "no growth of Mo, with solid MoC favoured", "375 °C": "self-limited growth, with solid MoC favoured", "400 to 425 °C": "self-limited growth, with solid Mo2C favoured", "450 to 650 °C": "self-limited growth"}, "°C": [100, 150, 200, 250, 300, 350, 400], "Mo in a cycle": [0, 0, 0, 0, 0.022, 0.14, 0.58], "Mo from the precursor alone, with no sink for its carbon": [0.028, 0, 0, 0, 0, 0, 0], "Mo from the precursor alone, if its residues can form solids, and its carbon graphite, with no barrier": [0.13, 3.5, 5.6, 1800, 140000, 130000, 130000], "C left in broken ligands by its first dose": [9.1, 14, 14, 14, 14, 14, 14], "at_350_°C_where_the_cycles_give_no_growth": {"left_on_each_nm2": {"O*": 14, "C2*": 5.7, "C*": 1.4}, "most_limiting_step": "C2* + O* → CCO*, in the dose and purge of H2O. Its barrier on the bare face is 2.70 eV. Made ten times faster both ways, it raises the growth a few cycles later from 0.14 to 0.37, the most of 21 tried that pile up no residue. Over the last 20 of 200 more cycles the mean growth is 0.37 with that haste, and 0.14 without."}}, "r²SCAN+rVV10": {"outcomes": {"50 to 225 °C": "no growth of Mo, with solid MoO2 favoured", "250 to 300 °C": "no growth of Mo, with solid C favoured", "325 to 375 °C": "no growth of Mo, with solid MoC favoured", "400 to 425 °C": "self-limited growth, with solid MoC favoured", "450 °C": "self-limited growth, with solid Mo2C favoured", "475 to 650 °C": "self-limited growth"}, "°C": [100, 150, 200, 250, 300, 350, 400], "Mo in a cycle": [0, 0, 0, 0, 0.0075, 0.058, 0.27], "Mo from the precursor alone, with no sink for its carbon": [0, 0, 0, 0, 0, 0, 0], "Mo from the precursor alone, if its residues can form solids, and its carbon graphite, with no barrier": [0, 3.4, 3.5, 8.1, 1800, 130000, 130000], "C left in broken ligands by its first dose": [8.7, 11, 14, 14, 14, 14, 14], "at_375_°C_where_the_cycles_give_no_growth": {"left_on_each_nm2": {"O*": 14, "C2*": 6.0, "C*": 0.76}, "most_limiting_step": "C2* + O* → CCO*, in the dose and purge of H2O. Its barrier on the bare face is 2.87 eV. Made ten times faster both ways, it raises the growth a few cycles later from 0.13 to 0.35, the most of 23 tried that pile up no residue. Over the last 20 of 200 more cycles the mean growth is 0.35 with that haste, and 0.13 without."}}, "optB88-vdW": {"outcomes": {"50 to 200 °C": "no growth of Mo, with solid MoO2 favoured", "225 to 325 °C": "no growth of Mo, with solid C favoured", "350 °C": "self-limited growth, with solid C favoured", "375 to 400 °C": "self-limited growth, with solid MoC favoured", "425 °C": "self-limited growth, with solid Mo2C favoured", "450 to 650 °C": "self-limited growth"}, "°C": [100, 150, 200, 250, 300, 350, 400], "Mo in a cycle": [0, 0, 0, 0, 0.021, 0.16, 0.62], "Mo from the precursor alone, with no sink for its carbon": [0, 0, 0, 0, 0, 0, 0], "Mo from the precursor alone, if its residues can form solids, and its carbon graphite, with no barrier": [2.7, 3.7, 780, 15000, 120000, 130000, 130000], "C left in broken ligands by its first dose": [14, 14, 14, 14, 14, 14, 14], "at_325_°C_where_the_cycles_give_no_growth": {"left_on_each_nm2": {"O*": 14, "C2*": 6.3, "C*": 1.2}, "most_limiting_step": "H2O* + O* → 2 OH*, in the dose and purge of H2O. Its barrier on the bare face is 0.25 eV. Made ten times faster both ways, it raises the growth a few cycles later from 0.062 to 0.17, the most of 18 tried that pile up no residue. Over the last 20 of 200 more cycles the mean growth is 0.17 with that haste, and 0.062 without."}}, "RPBE": {"outcomes": {"50 to 125 °C": "no growth of Mo, with solid Mo2C favoured", "150 to 400 °C": "no growth of Mo, with solid C favoured", "425 to 500 °C": "self-limited growth, with solid Mo2C favoured", "525 to 650 °C": "self-limited growth"}, "°C": [100, 150, 200, 250, 300, 350, 400], "Mo in a cycle": [0, 0, 0, 0, 0, 0.013, 0.1], "Mo from the precursor alone, with no sink for its carbon": [0, 0, 0, 0, 0, 0, 0], "Mo from the precursor alone, if its residues can form solids, and its carbon graphite, with no barrier": [4.9, 120, 2100, 20000, 110000, 130000, 130000], "C left in broken ligands by its first dose": [12, 12, 12, 12, 12, 12, 12], "at_400_°C_where_the_cycles_give_no_growth": {"left_on_each_nm2": {"O*": 14, "C2*": 5.3, "C*": 0.98}, "most_limiting_step": "C* + O* → CO*, in the dose and purge of H2O. Its barrier on the bare face is 2.42 eV. Made ten times faster both ways, it raises the growth a few cycles later from 0.1 to 0.3, the most of 22 tried that pile up no residue. Over the last 20 of 200 more cycles the mean growth is 0.3 with that haste, and 0.1 without."}}, "rev-vdW-DF2, if every adsorbate crowds every other": {"50 to 75 °C": "no growth of Mo, with solid MoC favoured", "100 to 275 °C": "no growth of Mo, with solid C favoured", "300 to 650 °C": "no growth of Mo, with solid MoO2 favoured"}}, "one_simulated_cycle": {"about": "Cycle 4 of rev-vdW-DF2's simulation at 400 °C, on each nm². Only the largest amounts are given.", "doses": [{"dose": "Mo(CH2CHCHCH2)3", "gases_given_off_less_taken_up": {"H2(g)": 5.1, "Mo(CH2CHCHCH2)3(g)": -0.58, "CH2CHCHCH2(g)": 0.031, "CO(g)": 0.016}, "left_after_its_purge": {"O*": 14, "C2*": 6.7, "C*": 0.86}}, {"dose": "H2O", "gases_given_off_less_taken_up": {"H2O(g)": -7.8, "H2(g)": 7.8, "CO(g)": 5.8, "CO2(g)": 0.99}, "left_after_its_purge": {"O*": 14, "C2*": 3.4, "C*": 0.62}}]}, "simulated_window_up_to_400_°C": {"rev-vdW-DF2": "none", "r²SCAN+rVV10": "none", "optB88-vdW": "none", "RPBE": "none", "agreement": "No functional has one.", "rev-vdW-DF2, if every adsorbate crowds every other": "none", "self-limited growth, without the window's other conditions": {"rev-vdW-DF2": "375 to 400 °C", "r²SCAN+rVV10": "400 °C", "optB88-vdW": "350 to 400 °C", "RPBE": "none"}}}